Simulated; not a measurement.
{"formula": "BaWF6", "space_group": "C2/m", "property": "refractive index and optical absorption", "method": {"name": "r²SCAN+U by independent particles, moved to HSE06's gap, without excitons, local fields, phonons or spin–orbit coupling", "program": "dft", "known_error": "We have no test on magnets, and in our tests on 54 other crystals with direct gaps over 1.2 eV, it missed the refractive index measured below the gap by 3% on average."}, "notes": ["Those differ slightly, which adds to the error of any difference between the runs, and can by itself fail a check.", "In a magnet one shift for all transitions is crude, and those within an ion's own shell, which colour many such crystals, are missing. If p, d or f levels of W form a band edge, spin–orbit coupling mixes them, which can brighten a weak or forbidden transition, though not one that parity forbids, and can shrink the spread between polarisations.", "Spin–orbit coupling, which is left out, may change the gap and this spectrum.", "The onsets share the error of HSE06's gap. In our one test on a magnet of a 4d or 5d metal HSE06's gap was about 2 eV wider than the measured one, and in 44 magnetic insulators of 3d metals it missed by 0.7 eV on average.", "The remaining notes are on the crystal's structure and ground state.", "The gap in r²SCAN+U may be too narrow, but a U on Mo or W can also open a gap in a crystal that is really a metal.", "The magnetic orders were compared without spin–orbit coupling, which is strong on W, and can change which is lowest.", "r²SCAN+U can choose the wrong magnetic order, or give one to a crystal that really has none.", "With a U, an order of the d orbitals can distort a crystal far more than it really does."], "caution": "Some of these results are doubtful; see the notes after them.", "structure": {"cell": {"a": 6.744, "b": 7.621, "c": 4.789, "beta": 101.02}, "sites": [["Ba", "2a", 0, 0, 0], ["W", "2d", 0, 0.5, 0.5], ["F", "4i", 0.2111, 0, 0.5643], ["F", "8j", 0.1077, 0.3231, 0.7836]], "relaxed_in": "r²SCAN+U (U = 3 eV on W)", "starting_structure": "a calculated one, made by putting other elements into a structure from the Materials Project or the Crystallography Open Database and relaxing it with the learned potential PET-OMat"}, "values": {"refractive_index_at_long_wavelengths": 1.61, "electronic_permittivity": 2.61, "refractive_index_at_589_nm": 1.63, "refractive_index_at_589_nm_by_polarisation": {"at 35° from a": 1.61, "along b": 1.63, "at 46° from c": 1.66}, "birefringence_at_long_wavelengths": 0.049, "birefringence_at_589_nm": 0.053, "abbe_number": null, "onset_of_direct_absorption_at_1_per_μm_eV": 5.64, "onset_above_band_gap_eV": 3.43, "onset_of_direct_absorption_at_10_per_μm_eV": 6.64, "direct_absorption_at_589_nm_per_μm": 0, "efficiency_of_an_ideal_solar_cell_0.5_μm_thick_by_direct_absorption_percent": 1.3}, "ground_state": {"method": "r²SCAN+U", "program": "dft", "energy_above_hull_meV_per_atom": 0, "magnetic_order": "ferromagnetic", "kind_of_order_is_decided_in_this_method": false}, "notes_on_the_results": {"notes": ["Every transition is moved down by 0.23 eV, which makes the least direct gap 2.26 eV, as in HSE06. The band gap in HSE06 is 2.21 eV, and without phonons nothing is absorbed between the two.", "The transition across r²SCAN+U's least direct gap, at Γ, is forbidden or nearly so: its Kane energy 2|p|²/m is under 0.01 eV. No transition at that point up to 3.0 eV higher has a mean Kane energy of 1 eV.", "Direct absorption that is under 1 per μm, but can still matter in a thick piece, begins at the least direct gap of 2.26 eV.", "Some polarisation reaches 1 per μm at 2.31 eV, but from 2.36 to 5.60 eV none does, and only at 5.82 eV do they all. The first polarisation lies along b and the last at 27° from c, 90° apart. In between, the strongest absorption falls back to 0.00 per μm, at 2.60 eV.", "Up to 9 eV, the mean ε₂, smoothed, has peaks of 1.4 at 6.9 eV, 1.8 at 7.9 eV and 1.2 at 8.6 eV.", "The mean index rises by 0.0047 from 656 to 486 nm, for an Abbe number of 133.6, which doesn't count, since the crystal absorbs at or near those wavelengths.", "Sunlight (AM1.5G) offers 10.4 mA/cm² above the band gap of 2.21 eV, of which a film 500 nm thick on a mirror, with no reflection at its front, absorbs 0.8 by direct transitions. With only the radiative loss of a perfect absorber with that gap, a film's efficiency would be 1.3%.", "A weaker band lies below the main absorption, and the onset at 1 per μm may be either's.", "The remaining notes are on the crystal's structure and ground state.", "The crystal's relaxation began in space group R-3m with 8 atoms in the primitive cell, and didn't keep that symmetry.", "Learned potentials relaxed some other structures of this formula and put them higher, and DFT didn't calculate them, so one may still be lower.", "The lowest calculated mixture of competing phases rests on the fitted energy of W, with which that metal's compounds are usually off by 0.1 eV for each of its atoms, and seldom by over 0.3. Alloys and other metal-rich compounds of W are left out in r²SCAN+U, and one of them might lower the mixture.", "The magnetic order is undecided, since the lowest states are too close to rank with confidence.", "The gap depends on the order: in r²SCAN+U and on the same k-points, another state, with opposed spins and no net moment, has a gap that is 0.05 eV wider."]}, "run_times": {"this_property": ["HSE06 single point with band energies (8 atoms, 60 k-points, bands at 7 k-points, spin-polarised): 33 s on 16 vCPUs (AMD EPYC).", "PBEsol+U single point, 2 runs (8 atoms, 3×3×3 k-mesh, spin-polarised): 7 s each on 4 vCPUs (AMD EPYC).", "PBEsol+U search for the lowest filling of the orbitals (8 atoms, 3×3×3 k-mesh, spin-polarised, light settings): 15 s on 4 vCPUs (AMD EPYC).", "HSE06 single point with band energies (8 atoms, 60 k-points, bands at 7 k-points, spin-polarised): 1.9 min on 16 vCPUs (AMD EPYC).", "r²SCAN+U single point with independent-particle optics, 2 runs (8 atoms, 360 k-points, spin-polarised): 36 s (1 k-point for the optics, 23 empty bands) and 3.7 min (36 empty bands) on 16 vCPUs (AMD EPYC).", "Together these used 1.8 vCPU-hours."]}}